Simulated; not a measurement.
{"formula": "CeB6", "space_group": "Pm-3m", "property": "relaxed structure and ground state", "method": {"name": "r²SCAN", "program": "dft", "in_general": "The crystal is relaxed with density functional theory in a plane-wave PAW code, using r²SCAN, a meta-GGA functional, with spin. DFT starts from a learned potential's guess (PET-MAD or PET-OMat) where that lies near the starting structure, and from the starting structure too where the guess goes far. A few collinear magnetic orders are tried wherever a moment survives, and the relaxation keeps the starting symmetry unless such an order lowers it. All this is at 0 K, for perfectly ordered crystals, without zero-point energy, spin–orbit coupling, a Hubbard U or long-range dispersion forces."}, "notes": ["r²SCAN leaves the 4f electron of trivalent Ce at the Fermi level, which can make an insulator a metal. A partly filled 4f shell has several states in r²SCAN, and a calculation can end in one that is up to 0.1 eV per atom above the lowest."], "caution": "Some of these results are doubtful; see the notes after them.", "structure": {"cell": {"a": 4.127}, "sites": [["Ce", "1a", 0, 0, 0], ["B", "6f", 0.1993, 0.5, 0.5]], "relaxed_in": "r²SCAN", "starting_structure": "a measured one from the Crystallography Open Database", "before_relaxation": {"space_group": "Pm-3m", "cell": {"a": 4.141}, "sites": [["Ce", "1a", 0, 0, 0], ["B", "6f", 0.2011, 0.5, 0.5]]}}, "values": {"volume_Å3_per_atom": 10.04, "density_g_per_cm3": 4.84, "formation_energy_eV_per_atom": -0.585, "cohesive_energy_eV_per_atom": 6.46, "band_gap_eV": 0.0, "magnetic_order": "antiferromagnetic", "net_spin_moment_μB_per_formula_unit": 0.0, "largest_atomic_spin_moment_μB": 0.95}, "measured": ["Measured at 298 K: a = 4.141 Å (Tanaka and Ōnuki, Acta Crystallographica B, 2002; COD 2103136). The relaxed volume is 1.0% smaller. In the measured cell, the relaxed fractional coordinates put every atom within 0.01 Å of its measured place."], "notes_on_the_results": {"notes": ["Relaxed CeB₆: space group Pm-3m, 7 atoms in the primitive cell, 10.04 Å³ per atom, 4.84 g/cm³", "Neighbours: Ce has 24 B at 3.03 Å. B has 5 B (1 at 1.65 and 4 at 1.75 Å) and 4 Ce at 3.03 Å.", "Formation energy: −0.585 eV per atom, from fcc Ce (space group Fm-3m) and α-rhombohedral B (space group R-3m).", "Magnetism: undecided, since the states that were compared may fill their orbitals differently. The results here are for the one that ends lowest, which is antiferromagnetic, with no net moment. Spins are opposed in 2/3 of the Ce–Ce pairs at 4.13 Å and in 2/3 at 5.84 Å. The spins form alternating (110) layers, 2.9 Å apart. The moments within atomic spheres, whose radii are about 0.4 of each atom's shortest bond and so grow with it, are Ce ±0.95 μB.", "This is the lowest state found from five collinear starts. On the structure relaxed from parallel spins, rougher runs with fewer k-points give the states these energies in meV per Ce, by the share of Ce–Ce pairs that are opposed: this order (2/3 at 4.12 Å), −143; 1/3 at 4.12 Å, −133; all at 4.12 Å, −43; parallel, 0. With each relaxed and with the full k-points, this state lies 140 meV per Ce below parallel spins. The list leaves out the state without moments, which lies at +46.", "In our runs on such 4f spins, the parallel order and the best opposed one mostly lie within a few meV, so a difference this large probably comes from another filling of the 4f orbitals. It isn't counted as a coupling of the spins, and the order is in doubt.", "Band gap (r²SCAN): none, so it is a metal. The density of states at the Fermi level, averaged over about 0.1 eV, is 0.34 per eV per atom."], "on_the_method": {"caveats": ["In our runs on such 4f spins, the parallel order and the best opposed one mostly lie within a few meV, so a difference this large probably comes from another filling of the 4f orbitals. It isn't counted as a coupling of the spins, and the order is in doubt."]}}, "run_times": {"this_calculation": ["r²SCAN single point, 8 runs: from 6 s (7 atoms, 500 k-points, light settings) to 70 s (14 atoms, 250 k-points, spin-polarised, light settings) on 4 vCPUs (Intel Xeon), summing to 4.3 min.", "r²SCAN single point (14 atoms, 576 k-points, spin-polarised): 22 s on 16 vCPUs (AMD EPYC).", "r²SCAN relaxation (7 atoms, 9×9×9 k-mesh, spin-polarised, 5 steps): 43 s on 4 vCPUs (Intel Xeon).", "r²SCAN relaxation (14 atoms, 300 k-points, spin-polarised, 4 steps): 39 s on 16 vCPUs (Intel Xeon).", "r²SCAN single point with band energies (14 atoms, 576 k-points, bands at 163 k-points, spin-polarised): 47 s on 16 vCPUs (Intel Xeon).", "Together these used 49 vCPU-minutes."]}}